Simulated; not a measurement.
{"formula": "Cu2CdSiSeS3", "space_group": "Cm", "property": "lattice thermal conductivity", "of": {"temperature_K": 300}, "method": {"name": "the phonons' Boltzmann equation with three-phonon, four-phonon and isotope scattering, and wave-like tunnelling between branches, on forces from r²SCAN", "program": "The DFT code, phono3py 4.13 and FourPhonon 1.3, with our own scripts for the force constants", "known_error": "In our test of r²SCAN near 300 K on 44 crystals that are bonded in three dimensions, it lay typically 13% above single crystals' measured values and 50% above polycrystals', and one in ten was off by a factor of 2."}, "notes": ["Se and S are ordered here on sites with like surroundings, over which a real sample may mix them at random. The conductivity is the ordered model's. Scattering by disorder is left out, so the disordered alloy's may be several times lower, above all where it mixes unlike masses.", "The conductivity is a mean over directions, for the perfect lattice as it is at 0 K, whether or not that survives to this temperature.", "The force constants were fitted to the forces in 178 randomly displaced supercells, with Born charges found by perturbation theory with r²SCAN.", "The strongest bonds set the cubic forces' share, which says little of a loosely held atom.", "The carriers' medians are weighted by the heat that each mode carries, and that of the free path needn't be the product of the other two. These medians follow whichever modes still carry the heat, so more scattering can raise them.", "Branches are counted from the lowest at each wavevector.", "The phonons' mesh has 1,458 wavevectors, and a listed mode's share of the heat is that of all its equivalent wavevectors together. The modes nearest Γ also stand for the longer waves that the mesh misses, so their shares, and those of the lowest frequencies, depend on the mesh. The four-phonon rates are sampled at random, so the lifetime and share of a mode that is scattered mostly that way can be far off.", "Tunnelling between branches is in the conductivity, and is left out of the shares of the heat and of the medians.", "The grains' walls are taken to scatter every phonon. The values by axis within one grain have the bulk crystal's tunnelling.", "Wavevectors q are in the reciprocal axes of the conventional cell.", "The remaining notes are on the crystal's structure and ground state.", "r²SCAN puts Cu's and Ag's filled d levels too high, so such a compound's gap is typically 0.6 to 1.1 eV too narrow, and can close."], "structure": {"cell": {"a": 7.823, "b": 7.805, "c": 6.473, "beta": 126.49}, "sites": [["Cu", "4b", 0, 0.2357, 0], ["Cd", "2a", 0.4908, 0, 0.4784], ["Si", "2a", 0.9813, 0, 0.4806], ["Se", "2a", 0.3443, 0, 0.7537], ["S", "2a", 0.8945, 0, 0.7394], ["S", "4b", 0.3595, 0.2823, 0.2265]], "relaxed_in": "r²SCAN", "starting_structure": "a calculated one from the Open Quantum Materials Database"}, "values": {"conductivity_W_per_m_K": 3.9, "conductivity_by_axis_W_per_m_K": {"a": 4.4, "b": 4.3, "c": 3.6}, "principal_conductivities_W_per_m_K": [2.9, 4.3, 4.4], "isotopically_pure_conductivity_W_per_m_K": 3.9, "conductivity_in_100_nm_grains_W_per_m_K": 1.7, "conductivity_by_axis_within_one_100_nm_grain_W_per_m_K": {"a": 1.9, "b": 1.9, "c": 1.6}, "frequency_below_which_heat_is_carried_in_100_nm_grains_cm-1": {"50%": 40, "90%": 79}, "percent_of_heat_by_the_lowest_three_branches_in_100_nm_grains": 81, "lattice_thermal_diffusivity_mm2_per_s": 2.1, "isochoric_heat_capacity_MJ_per_m3_K": 1.87, "heat_carriers": {"median_free_path_nm": 130, "median_speed_km_per_s": 2.4, "median_lifetime_ps": 49, "percent_of_heat_capacity_that_carries_half_the_heat": 0.21}, "frequency_below_which_heat_is_carried_cm-1": {"50%": 31, "90%": 59}, "percent_of_heat_by_frequency_cm-1": {"0 to 20": 27, "20 to 30": 17, "30 to 40": 28, "40 to 50": 13, "50 to 60": 5, "60 to 70": 4, "70 to 80": 1, "over 80": 4}, "percent_of_heat_by_branch": {"1": 34, "2": 32, "3": 25, "4": 2, "5": 2, "6": 2, "7 to 24": 3}, "modes_that_carry_the_most_heat": [{"branch": 3, "at": "q = (0, 1/9, 0)", "equivalent_wavevectors": 2, "frequency_cm-1": 25, "speed_km_per_s": 5.0, "lifetime_ps": 100, "percent_of_heat": 3.8}, {"branch": 1, "at": "q = (1/9, 1/9, 0)", "equivalent_wavevectors": 4, "frequency_cm-1": 17, "speed_km_per_s": 2.7, "lifetime_ps": 170, "percent_of_heat": 3.6}, {"branch": 3, "at": "q = (1/9, 0, −1/9)", "equivalent_wavevectors": 2, "frequency_cm-1": 31, "speed_km_per_s": 5.0, "lifetime_ps": 76, "percent_of_heat": 3.5}, {"branch": 2, "at": "q = (0, 1/9, 0)", "equivalent_wavevectors": 2, "frequency_cm-1": 15, "speed_km_per_s": 3.1, "lifetime_ps": 240, "percent_of_heat": 3.3}, {"branch": 3, "at": "q = (1/9, 1/9, 0)", "equivalent_wavevectors": 4, "frequency_cm-1": 37, "speed_km_per_s": 4.6, "lifetime_ps": 53, "percent_of_heat": 3.3}, {"branch": 3, "at": "q = (1/9, 0, 0)", "equivalent_wavevectors": 2, "frequency_cm-1": 31, "speed_km_per_s": 5.1, "lifetime_ps": 62, "percent_of_heat": 3.0}, {"branch": 1, "at": "q = (1/9, 0, −1/9)", "equivalent_wavevectors": 2, "frequency_cm-1": 14, "speed_km_per_s": 2.3, "lifetime_ps": 300, "percent_of_heat": 3.0}, {"branch": 2, "at": "q = (1/9, 0, 0)", "equivalent_wavevectors": 2, "frequency_cm-1": 14, "speed_km_per_s": 2.4, "lifetime_ps": 280, "percent_of_heat": 3.0}], "heat_capacity_weighted_anharmonic_linewidth_percent_of_frequency": 3.2, "cubic_forces_at_classical_thermal_displacements_percent_of_harmonic": 21, "four_phonon_percent_of_heat_carrying_phonons_scattering": 16, "tunnelling_percent_of_conductivity": 3}, "ground_state": {"method": "r²SCAN", "program": "dft", "energy_above_hull_meV_per_atom": 14, "magnetic_order": "none"}, "notes_on_the_results": {"notes": ["The direction of the lowest principal value lies 5° from the normal to a and b.", "The conductivity would be 19% higher without four-phonon scattering, and unchanged in the relaxation-time approximation.", "Our own correction for the longest sound waves, which phono3py's mesh samples poorly, gives 19% of the conductivity.", "Tunnelling isn't calculated again for the mean values without four-phonon scattering, with one isotope of each element and in grains, but is held at 0.11 W/(m K).", "By the fitted force constants, the lowest optical mode at Γ is 57 cm⁻¹, moving the atoms mostly along a, with 40% of its kinetic energy on Cu, 38% on Cd and 13% on S; and the lowest mode of the waves that double the cell, at q = (1/2, 1/2, 1/2), is 47 cm⁻¹, with 67% of its kinetic energy on Cd, 12% on Se, 11% on Cu and 10% on S.", "A separate calculation of its harmonic spectrum, by frozen waves, found no imaginary mode at its own wavevectors."]}, "run_times": {"this_property": ["Drawing of randomly displaced supercells: 1 s on 4 vCPUs (AMD EPYC).", "r²SCAN single point, 74 runs: from 10 s (40 atoms, 9 k-points) to 27 s (40 atoms, 12 k-points) on 16 vCPUs, summing to 19 min.", "r²SCAN single point, 108 runs: from 17 s (24 atoms, 12 k-points) to 40 s (32 atoms, 12 k-points) on 4 vCPUs (AMD EPYC), summing to 51 min.", "r²SCAN DFPT permittivity and Born charges with their ground state (8 atoms, 128 k-points, further k-points of its own for the field's response): 59 s on 16 vCPUs (AMD EPYC).", "phono3py and FourPhonon, phonon Boltzmann transport with three-phonon scattering and randomly sampled four-phonon processes, after a fit of force constants to given forces (8 atoms, 1,458 three-phonon q-points): 7.0 min on 16 vCPUs (AMD EPYC).", "Together these used 10 vCPU-hours."]}}